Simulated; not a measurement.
{"formula": "Ni3(AsO4)2", "space_group": "Cmce", "property": "electronic permittivity and Born charges", "method": {"name": "HSE06 perturbation theory, with the ions held, on the structure from r²SCAN+U (U = 2.4 eV on Ni), in its magnetic order and averaged over that order's domains", "program": "dft", "known_error": "In our tests of HSE06 on 15 magnetic insulators, beside four in which it gave no value or didn't finish, the electronic permittivity was typically 6% from the measured one, and no crystal's mean error was much over 10%, except in two compounds of Eu, whose values were 20 and 51% too high."}, "notes": ["The indices and the reflectance, at normal incidence, hold well below the gap and above the vibrations, and the polarisability is by Clausius and Mossotti's relation. A single permittivity is a mean over directions, and the single index and the reflectance follow from the mean electronic permittivity. The principal indices are listed lowest first, and the birefringence is their spread.", "Tensors have x along a and y in the plane of a and b, and a Born tensor is that of the atom at its site's listed position, with a row for each direction of the field. An element's sites are numbered in the structure's order.", "The structure's stability wasn't tested in HSE06.", "The remaining notes are on the crystal's structure and ground state.", "In our tests on oxides of divalent Mn or Ni, the gap in r²SCAN with a U was mostly too narrow, by up to 1.8 eV.", "r²SCAN+U can choose the wrong magnetic order, or give one to a crystal that really has none."], "caution": "Some of these results are doubtful; see the notes after them.", "values": {"electronic_permittivity": 3.82, "refractive_index": 1.95, "principal_refractive_indices": [1.944, 1.955, 1.963], "birefringence": 0.019, "reflectance_below_the_gap": 0.104, "electronic_polarisability_Å3_per_formula_unit": 15.8, "electronic_permittivity_tensor": [[3.82, 0, 0], [0, 3.78, 0], [0, 0, 3.86]], "born_charges_e": [{"site": "Ni1", "mean": 2.3, "tensor": [[2.87, 0, 0], [0, 1.76, -0.18], [0, -0.27, 2.27]]}, {"site": "Ni2", "mean": 2.25, "tensor": [[2.08, 0, -0.33], [0, 2.38, 0], [0, 0, 2.29]]}, {"site": "As", "mean": 3.82, "tensor": [[3.58, 0, 0], [0, 4.04, 0.22], [0, -0.2, 3.83]]}, {"site": "O1", "mean": -1.94, "tensor": [[-1.48, 0, 0], [0, -2.26, 0.64], [0, 0.74, -2.09]]}, {"site": "O2", "mean": -1.79, "tensor": [[-1.56, 0, 0], [0, -2.5, -0.61], [0, -0.56, -1.3]]}, {"site": "O3", "mean": -1.74, "tensor": [[-2.03, 0.24, 0.58], [0.28, -1.27, -0.05], [0.53, -0.04, -1.93]]}]}, "structure": {"cell": {"a": 5.929, "b": 11.277, "c": 8.177}, "sites": [["Ni", "4a", 0, 0, 0], ["Ni", "8e", 0.25, 0.1332, 0.25], ["As", "8f", 0, 0.1241, 0.6156], ["O", "8f", 0, 0.0021, 0.7487], ["O", "8f", 0, 0.2468, 0.7338], ["O", "16g", 0.2362, 0.1207, 0.5001]], "relaxed_in": "r²SCAN+U (U = 2.4 eV on Ni)", "starting_structure": "a measured one from the Crystallography Open Database"}, "ground_state": {"method": "r²SCAN+U", "program": "dft", "energy_above_hull_meV_per_atom": 0, "magnetic_order": "ferrimagnetic", "kind_of_order_is_decided_in_this_method": false}, "notes_on_the_results": {"notes": ["The field's k-mesh was a little too coarse. So HSE06's response is corrected by half of the change that PBEsol+U shows from that mesh to a converged one, since HSE06's electronic permittivity changed by about that share in our tests. Uncorrected, the mean electronic permittivity is 3.79.", "The remaining notes are on the crystal's structure and ground state.", "The magnetic order is undecided, since the lowest states are too close to rank with confidence."]}, "run_times": {"this_property": ["HSE06 single point (26 atoms, 16 k-points, spin-polarised): 67 s on 16 vCPUs (AMD EPYC).", "HSE06 DFPT permittivity and Born charges with their ground state (26 atoms, 16 k-points, spin-polarised): 30 min on 32 vCPUs (AMD EPYC).", "PBEsol+U single point (26 atoms, 45 k-points, spin-polarised): 32 s on 4 vCPUs (AMD EPYC).", "PBEsol+U single point (26 atoms, 160 k-points, spin-polarised): 30 s on 16 vCPUs (AMD EPYC).", "PBEsol+U single point with band energies, 2 runs (26 atoms, 160 k-points, spin-polarised): 39 s (bands at 20 k-points) and 56 s (bands at 82 k-points) on 16 vCPUs (AMD EPYC).", "PBEsol+U DFPT permittivity and Born charges with their ground state, 2 runs (26 atoms, spin-polarised): 2.5 min (16 k-points) and 10 min (72 k-points, 288-point k-mesh for the field's response in a reduced basis) on 16 vCPUs (AMD EPYC).", "Together these used 20 vCPU-hours."]}}